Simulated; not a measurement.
{"title": "GaCl(g) → GaCl*, on GaN(10-10)", "sort": "adsorption of a growth species", "process": "epitaxy on GaN from the vapour, or its doping, pretreatment or contamination", "equation": "GaCl(g) → GaCl*", "surface": "GaN(10-10): the unreconstructed m-plane. It is clean. In the equation, * marks a group on the surface.", "molecules": ["gallium monochloride"], "series": [{"series": "adsorption of a growth species, as the reaction changes (crystal: GaN; face: (10-10); cover: none)", "what_changes": "the reaction", "here": "GaCl(g) → GaCl*"}, {"series": "adsorption of a growth species, as the face changes (reaction: GaCl(g) → GaCl*; crystal: GaN; cover: none)", "what_changes": "the face", "here": "(10-10)"}, {"series": "adsorption of a growth species, as the crystal changes (reaction: GaCl(g) → GaCl*; face: (10-10); cover: none)", "what_changes": "the crystal", "here": "GaN"}], "method": {"slab": "The slab has 6 atomic layers, and was built at the bulk's r²SCAN+rVV10 lattice constants. Its lowest two layers are held, as is the underside's ending of H. The top's reconstruction and cover were chosen, and weren't tested against others. For this record DFT relaxed all but the 48 held atoms of the slab's 112 (Ga₄₈N₄₈H₁₆), in a periodic cell of 12.71 by 10.35 Å at 90° (1.32 nm²) that is 25 Å high.", "dft": "Plane-wave PAW DFT in our DFT code, with a cutoff of 510 eV (around which the plane waves fade out), a 2×2 mesh of k-points shifted from Γ by 0.5 and 0.5 of a step, Gaussian smearing of 0.02 eV and a dipole correction. Each gas is one molecule in a box, at the same cutoff. Structures were converged on r²SCAN+rVV10's own forces, to 0.03 eV/Å unless a doubt says otherwise, by our optimiser, in which a learned potential only chooses the next point. Each energy is then a single point with a search for lower electronic states, magnetic ones included. The values in HSE06-D3(BJ), rev-vdW-DF2, RPBE and ωB97M-V are such single points on r²SCAN+rVV10's structures, and not those methods' own minima or saddles. RPBE has no dispersion term, so can put a state that dispersion binds, as it does a large adsorbed molecule, far too high.", "search": "Where a state's sites or forms were searched, that was done with the potential PET-MAD (PET-MAD-S 1.6, learned from r²SCAN without spin), with D3(BJ) added. DFT relaxed the lowest few, and its lowest is given, passing over any that were seen to have split or swapped atoms. A lower form may exist."}, "known_errors": ["This sort of step hasn't been checked against measurements. Where 17 of our saddles' energies from the gas were set against experiments, mostly for small molecules on silicon and metals, r²SCAN+rVV10 was off by 0.38 eV on average (70% of their mean size), and too low in 16. On the same structures the error was 0.30 eV (55%) in rev-vdW-DF2, 0.28 eV (51%) in RPBE.", "On our structures, mostly of non-metals, VASP's single points repeated 133 of r²SCAN+rVV10's barriers to 0.008 eV on average (1% of their mean size), and 159 reaction energies to 0.012 eV (1%). A finer k-mesh moved such values by under 0.01 eV on average (under 1%), and by 0.17 eV at most.", "Energies are electronic ones, extrapolated to no smearing, with no zero-point, thermal or entropy terms and no spin–orbit coupling. They hold for this slab and coverage, and the slab's size wasn't varied for this case."], "values": [{"quantity": "adsorption energy", "definition": "The energy with the molecule in the lowest place that was found, less that of the surface and the molecule apart, so it's negative where it binds. No path from the gas was calculated.", "eV": {"r²SCAN+rVV10": -2.12, "HSE06-D3(BJ)": -2.21, "rev-vdW-DF2": -1.8, "RPBE": -1.15, "ωB97M-V": -2.08}, "agreement": "The slab's 4 methods with dispersion agree on the sign, and span 0.41 eV, or 19% of r²SCAN+rVV10's value. RPBE, without dispersion, has the same sign as r²SCAN+rVV10."}], "states": {"about": "All of these are r²SCAN+rVV10's, unless a key names another method. An atom's number is its place in the cell, and a bonded neighbour is any atom within about 1.3 times the sum of the covalent radii, which at a saddle can be a mere contact. A slab's gap and edges are those of the whole thin slab at its k-points, surface states and underside included, so they aren't the material's own. Those points omit Γ, so they can overstate even the slab's gap, and serve only to compare states. Where a molecule has no bound empty level, its LUMO is a state of its box. The dipole is the whole cell's, and is positive where its positive end is on top.", "each": [{"state": "the surface", "formula": "Ga₄₈N₄₈H₁₆", "forms_relaxed_by_dft": 1, "gap_eV": {"r²SCAN+rVV10": 2.66, "HSE06-D3(BJ)": 3.49}, "band_edges_from_the_vacuum_eV": {"r²SCAN+rVV10": {"highest_filled": -5.93, "lowest_empty": -3.26}, "HSE06-D3(BJ)": {"highest_filled": -6.32, "lowest_empty": -2.83}}, "dipole_e_Å": 0.14}, {"state": "GaCl in the gas", "formula": "GaCl", "bonded_neighbours_Å": {"Ga1": "Cl2 2.20", "Cl2": "Ga1 2.20"}, "bader_charges_e": {"Ga1": 0.65, "Cl2": -0.65}, "homo_lumo_gap_eV": {"r²SCAN+rVV10": 4.64, "HSE06-D3(BJ)": 5.15}}, {"state": "GaCl on the surface", "formula": "Ga₄₉N₄₈H₁₆Cl", "forms_relaxed_by_dft": 2, "bonded_neighbours_Å": {"Ga113": "N6 2.05, Cl114 2.53", "Cl114": "Ga10 2.29, Ga113 2.53"}, "bader_charges_e": {"Ga113": 0.64, "Cl114": -0.65}, "gap_eV": {"r²SCAN+rVV10": 2.34, "HSE06-D3(BJ)": 3.12}, "band_edges_from_the_vacuum_eV": {"r²SCAN+rVV10": {"highest_filled": -5.82, "lowest_empty": -3.48}, "HSE06-D3(BJ)": {"highest_filled": -6.19, "lowest_empty": -3.07}}, "dipole_e_Å": -0.04, "positions_Å": "N6 4.77 4.48 13.93; Ga10 4.77 7.87 13.88; Ga113 4.78 4.53 15.99; Cl114 4.77 7.06 16.02"}]}, "run_times": ["relaxations with the learned potential PET-MAD and D3(BJ) (114 atoms): 95 s on 8 vCPUs (AMD EPYC).", "r²SCAN+rVV10 relaxation in our DFT code, with the learned potential PET-MAD choosing the steps, 3 runs (112 to 114 atoms): 77 to 108 s each on 16 vCPUs (AMD EPYC).", "r²SCAN+rVV10 single point in our DFT code, with a search for lower electronic states, 3 runs (112 to 114 atoms): 102 to 170 s each on 16 vCPUs (AMD EPYC).", "rev-vdW-DF2 single point in our DFT code, with a search for lower electronic states, 2 runs (112 to 114 atoms): 105 to 107 s each on 16 vCPUs (AMD EPYC, Intel Xeon).", "RPBE single point in our DFT code, with a search for lower electronic states, 2 runs (112 to 114 atoms): 78 to 96 s each on 16 vCPUs (AMD EPYC).", "HSE06-D3(BJ) single point in our DFT code, with a search for lower electronic states, 2 runs (112 to 114 atoms): 25 to 28 s each on one H200.", "ωB97M-V single point in our DFT code, with a search for lower electronic states, 2 runs (112 to 114 atoms): 61 s each on one H200.", "r²SCAN+rVV10 relaxation of a molecule in our DFT code, with the learned potential PET-MAD choosing the steps (2 atoms): 15 s on 8 vCPUs (AMD EPYC).", "r²SCAN+rVV10 single point of a molecule in our DFT code, with a search for lower electronic states (2 atoms): 13 s on 8 vCPUs (AMD EPYC).", "rev-vdW-DF2 single point of a molecule in our DFT code, with a search for lower electronic states (2 atoms): 8 s on 8 vCPUs (AMD EPYC).", "RPBE single point of a molecule in our DFT code, with a search for lower electronic states (2 atoms): 5 s on 8 vCPUs (AMD EPYC).", "HSE06-D3(BJ) single point of a molecule in our DFT code, with a search for lower electronic states (2 atoms): 11 s on 8 vCPUs (AMD EPYC).", "ωB97M-V single point of a molecule in our DFT code, with a search for lower electronic states (2 atoms): 25 s on 8 vCPUs (AMD EPYC)."]}